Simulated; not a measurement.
{"formula": "ScTi2Zn3", "space_group": "P4/mmm", "property": "optical response and colour of a metal", "method": {"name": "r²SCAN", "program": "dft", "known_error": "In our tests on 21 metals, its reflectance near 633 nm missed the measured one by 4 percentage points in the median, but by 19 to 28 in copper, TiN and AuAl₂, and in an earlier test by 38 in VN."}, "notes": ["The spectrum is that of independent particles, without local fields or spin–orbit coupling. The free electrons' damping isn't calculated, but taken as 0.1 eV. The transitions between bands are smeared by 0.1 eV, and their lifetimes, which would smooth peaks and dips, are left out.", "A reflectance is a flat surface's at normal incidence, and the colour is that of its mirror reflection in daylight. They and ε are means over polarisations. The film is free-standing and has that mean ε, and the sunlight is AM1.5G. The sphere is far smaller than the wavelength, and a value for a range is a mean over photon energy.", "These are the figures of the magnetic order that is given, and can change much with that order. The plasma energy and colour can be far off if the moments are false. Its magnetic order, with its orbitals, has less symmetry than the structure, and so adds to any difference between polarisations. Domains, or warmth, would average that part out.", "The lowest plasmon is taken as the first energy at which ε₁ rises through zero with an ε₂ under 2, or under 5 if that zero is sharp. The strongest peak of energy loss can lie far higher. Over 8 eV ε₁ often grazes zero, so the plasmon can be many eV wide, and another zero could have counted. Its energy hasn't been tested against measurement.", "The remaining notes are on the crystal's structure and ground state.", "r²SCAN can give a metal moments that are too large, or that the real one lacks, and can choose the wrong order."], "caution": "The crystal's structure or ground state is in some doubt; see the notes after the results.", "values": {"unscreened_plasma_energy_of_free_electrons_eV": 2.69, "polarisation_of_plasmon_and_onset": "across c", "lowest_plasmon_eV": 14.37, "interband_onset_eV": null, "reflectance_percent": {"450 nm": 50, "550 nm": 51, "633 nm": 53, "650 nm": 54}, "permittivity_at_633_nm": {"ε1": 0.71, "ε2": 20}, "interband_ε2": {"0.5 eV": 28, "0.75 eV": 27, "1 eV": 30, "1.25 eV": 28, "1.5 eV": 27, "2 eV": 20, "3 eV": 12, "5 eV": 6.3}, "colour_CIELAB": {"L*": 77, "a*": 1, "b*": 2, "C*": 2}, "sunlight_absorbed_by_an_opaque_piece_percent": 46, "daylight_through_a_10_nm_film_percent": 25, "width_of_hyperbolic_range_eV": null, "absorption_of_a_small_sphere_in_water_um2_per_um3": {"400 to 700 nm": 16, "700 to 1350 nm": 4.6}, "mean_interband_ε2_from_800_to_2500_nm": 28}, "structure": {"cell": {"a": 3.223, "c": 9.448}, "sites": [["Sc", "1a", 0, 0, 0], ["Ti", "2g", 0, 0, 0.3422], ["Zn", "1d", 0.5, 0.5, 0.5], ["Zn", "2h", 0.5, 0.5, 0.1827]], "relaxed_in": "r²SCAN", "starting_structure": "a calculated one from the Alexandria database"}, "ground_state": {"method": "r²SCAN", "program": "dft", "energy_above_hull_meV_per_atom": 30, "magnetic_order": "antiferromagnetic"}, "notes_on_the_results": {"notes": ["The plasmon is given for light polarised across c, where the crystal conducts best. That polarisation's ε₁ first rises through zero at 0.48 eV, but with an ε₂ of 30 that is too damped to count as a plasmon. The lowest zero that is sharp, or has little loss, is the plasmon at 14.37 eV.", "Up to 8 eV, the mean ε₂ of the transitions between bands has a local peak of 18 at 6.6 eV. For light polarised across c, the ε₂ of the transitions between bands is already over 1 at 0.3 eV, the lowest energy that is looked at, so no onset is given. A clear window, in which it stays under 1 just above the plasmon, is looked for only where the plasmon lies under 5 eV.", "At 633 nm, depending on the polarisation, it reflects 53% across c and 54% along c, a contrast of 2 points by the unrounded values.", "Between 0.5 and 5 eV, a small sphere of it in water absorbs with its most prominent peak at 4.40 eV, where its cross-section for each volume is 59 μm² per μm³ and ε is −0.71 + 5.6i for the polarisation that absorbs most. The sphere's plasmon needs ε₁ near −3.5 and a small ε₂.", "From 4.01 eV to 4.48 eV, ε₁ is negative for one polarisation and positive for another, and that is the widest of several such stretches. But to count as hyperbolic it has to be larger in size than ε₂ in both, and no such range is 0.05 eV wide. Within that stretch it comes nearest at 4.20 eV, where ε is 0.35 + 7.0i across c and −1.0 + 7.1i along c.", "The order of its spins splits polarisations that the structure makes alike, so its contrast between polarisations and any hyperbolic range may owe something to that order, and aren't given as values.", "The remaining notes are on the crystal's structure and ground state.", "In its magnetic order, a distortion strains the crystal by up to 0.8%, which is averaged out in the structure that is given."]}, "run_times": {"this_property": ["r²SCAN single point with independent-particle optics (12 atoms, 468 k-points, 234-point k-mesh for the optics, 162 bands, k·p interpolation between the k-points, spin-polarised): 87 s on 16 vCPUs (AMD EPYC)."]}}